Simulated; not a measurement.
{"property": "adsorption energy beyond DFT", "adsorbate": "WF6", "adsorbate_name": "tungsten hexafluoride", "adsorbate_formula": "F6W", "surface": "bare cubic TaN(100), distorted", "series": ["Adsorption of compounds of W on bare cubic TaN(100), distorted, changing the ligands", "Adsorption of the compounds MF6 on bare cubic TaN(100), distorted, changing the central atom M", "Adsorption of WF6 on the bare (100) faces of cubic nitrides and carbides, changing the compound"], "definition": "The energy of the slab with one adsorbate, less those of the relaxed clean slab and the free adsorbate, so that a negative one means binding. It has no zero-point, thermal or spin–orbit term.", "slab": "The slab was cut from the bulk crystal, with 3 atomic layers. The lowest is held at the bulk's places. The best arrangements from annealing with the learned potential PET-MAD-S were at most 0.01 eV lower in DFT. Its cell has 48 Ta and 48 N, and one adsorbate on one side, which is 0.65 per nm².", "structures": "A value beyond DFT is from single points on r²SCAN+rVV10's lattice and structures, and not at its own minimum. The structure with the adsorbate is the lowest found in which it stays whole, from poses that learned potentials proposed. Its W is bonded to 1 N and 1 Ta of the surface; 5 of its F are each bonded to 1 Ta of the surface. Within the slab 1 Ta–N bond opened.", "methods": {"RPA": "Exact exchange and the RPA's correlation on PBEsol's orbitals, with PAW, cutoffs of 570 eV for the orbitals and 200 eV for the response, and the DFT code's own corrections for that cutoff and for the mesh. It takes the whole slab, without spin, in a cell 22 Å high, with a shifted 2×2 mesh, and the free adsorbate in a box. The slab has Fermi–Dirac smearing of 0.1 eV.", "the functionals": "Plane-wave PAW DFT, with a dipole correction and Gaussian smearing of 0.2 eV, extrapolated to none. r²SCAN+rVV10 relaxed the slabs at a cutoff of 570 eV with a Γ-centred 3×3 mesh. rev-vdW-DF2 and vdW-DF2 each relaxed the lowest structure and its references again, with no search of its own (so a looser form may be lower in it) and with the slab scaled to its own lattice, at 510 eV (570 for vdW-DF2). The free adsorbate is in a box, at Γ with 0.01 eV of smearing. The DFT code's cutoffs are the middle of a smooth edge, and its single points have its search for lower electronic states. The slab's runs have no spin, and that with the adsorbate was tested for a magnetic state."}, "known_errors": {"beyond DFT": "This sort of face and adsorbate is unchecked against measurements. In tests of convergence alone, a finer mesh or a higher response cutoff moved the RPA by 0.01 eV (1%) on average.", "the functionals": "Against 5 measured energies of small molecules on RuO₂, IrO₂ and TiN, r²SCAN+rVV10 failed our check. It missed them by 0.47 eV on average (41% of their mean), mostly binding too strongly. The other methods' errors in the energies were 31% in rev-vdW-DF2, 17% in vdW-DF2 and 36% in RPBE. None of those adsorbates had F or W. Against the RPA on its own structures, on Cu, Ru, Mo and TiN, r²SCAN+rVV10 bound molecules more strongly by 0.42 eV on average (44%, in 38 cases), and atoms and radicals by 0.45 eV (12%, in 17). rev-vdW-DF2 did so by 21% and 13%. In 70 random cases, two searches that were at least as thorough as this one differed by over 0.05 eV in five (by up to 1.2 eV, or about 50%), and in a sixth only one of them found a minimum with the molecule whole. So a lower structure is missed in a few per cent or more. In 25 cases, 1.3 to 2 times the area moved the energy by 0.02 eV on average (1%), and 0.19 at most. On ten metallic faces two more held layers moved CO's and O's energies by 0.06 eV on average (2%), and by 0.13 at most. "}, "notes": ["Real cubic TaN has vacancies. This perfect, thin slab distorts, which lifts one top N in four and lowers the energy by about 0.17 eV for each top Ta. That pattern is this cell's, not a measured one, and an adsorbate can change it.", "The energies here count from a higher, metastable form."], "doubts": ["Some of these results are doubtful; see the notes after them."], "adsorption_energy_eV": {"RPA": -4.05, "r²SCAN+rVV10": -4.54, "rev-vdW-DF2": -3.43}, "agreement": "All the methods agree on the sign.", "structure": {"about": "In Å, from the slab's nearest atom, with z along the outward normal.", "cell_ang": [[12.409, 0.0, 0.0], [0.0, 12.409, 0.0], [0.0, 0.0, 26.0]], "adsorbate": ["W -1.42 1.40 1.60", "F -2.97 2.75 1.41", "F -0.96 -0.71 1.70", "F 0.51 1.01 2.03", "F -0.45 3.23 1.65", "F -1.55 1.42 3.51", "F -3.15 0.22 1.45"], "nearest_atoms_of_the_slab": ["Ta 0.00 0.00 0.00", "Ta -0.20 2.86 -0.41", "Ta -3.47 2.99 -0.63", "Ta -3.46 -0.36 -0.57", "N -1.86 1.32 -0.55", "N 1.45 1.43 -0.48", "N -1.85 -1.92 -0.61", "N -4.90 1.32 -0.49", "N -1.75 4.44 -0.61", "N -4.92 4.47 0.10", "N 1.37 4.47 -0.50", "N -4.92 -1.85 0.02", "N 1.38 -1.78 -0.39", "Ta -0.12 -3.42 -0.68", "Ta -0.08 6.13 -0.69", "N -0.23 -0.21 -1.96", "Ta -3.48 5.85 -0.68", "Ta -6.29 -0.34 -0.69", "Ta 2.91 -0.16 -0.74", "Ta -0.22 -0.23 -4.92"]}, "notes_on_the_results": {"doubts": ["The RPA's value includes a correction of -0.23 eV for its mesh, which may be too coarse.", "With the adsorbate, r²SCAN+rVV10 has a magnetic state about 0.04 eV lower, which wasn't taken."]}, "run_times": ["the RPA on PBEsol's orbitals, in the DFT code, 2 runs (96 to 103 atoms): 456 to 484 s each on one H200.", "the RPA on PBEsol's orbitals, for the free adsorbate, in the DFT code (7 atoms): 30 s on one H200."]}